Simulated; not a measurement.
{"material": "amorphous Y₂O₃ on InGaP₂", "family": "amorphous insulators on silicon, germanium and other cubic channels", "design": {"channel": "InGaP2", "host": "Y", "guest": null, "share": 0.3, "nitrogen": 0}, "what": "one periodic stack of amorphous Y₂O₃ and InGaP₂(001), with two interfaces", "formula": "Ga24In24Y50O87P40", "method": "A stack is periodic, with two abrupt interfaces on InGaP₂(001), and has no native oxide, interlayer, hydrogen or fixed charge. Both of the channel's faces end in Ga and In. The insulator has just enough extra anions to take the electrons of the faces' cut bonds. The channel is an unstrained, ordered cell of eight atoms, and not a random alloy. The insulator was melted and quenched between the faces by the learned potential PET-MAD, with every mass set to 25 u, under restraints that keep the channel whole, its back bonds free of anions, the anions apart and the film unpolarised. Then r²SCAN relaxed it for up to about eight steps at one k-point, with the channel's inner planes held, and lined up the two sides by the potentials at their atoms. The insulator's edges are medians over 6 cells of the glass alone, which PET-MAD quenched and r²SCAN relaxed. They are from PBE0 with 1/ε∞ of exact exchange, in one snapshot of PET-MAD's zero-point and 300 K vibrations. The channel's edges are HSE06's at r²SCAN's lattice, with the valence edge raised as spin–orbit coupling raises r²SCAN's. The code is our DFT code, but for the channel's lattice and spin–orbit shift and the glass's ε∞, which are VASP's.", "check_against_measurements": {"summary": "This method failed its check, against internal photoemission from one group on 12 channels and photoemission from seven groups on silicon. Between channels, a change in the insulator's conduction edge over the channel's valence edge was 0.68 eV off (root mean square), where 0.5 was allowed and predicting no change gives 0.70. A change of insulator was 0.69 eV off for electrons, against 0.64, and 0.87 for holes, against 0.92. Without silica, both were about twice as far off as predicting no change. Against internal photoemission, the conduction edges of insulators other than silica lay 0.5 eV too low on silicon, on average, and 0.5 eV too high on germanium. Barriers for holes were 0.7 eV too high on average, and Al₂O₃'s and HfO₂'s on silicon 0.9 to 2.3 eV too high. Nine of the alloy channels weren't compared, SiGe among them. The channel's gap, which the barrier for electrons subtracts, is unchecked, as are the density, the permittivity and the bonds.", "properties": {}}, "caveats": ["The potential feels no long-range field, and it sets where the ions near the interface end up, and so the interface's dipole. Melting eight pairs again in r²SCAN moved their mean barriers by up to 0.7 eV, and the standard errors leave that out.", "A stack has a gap if r²SCAN gives it over 0.3 eV at its one k-point. The others are averaged in, and the mean is unsound if they are the majority.", "By our own rule, a cell is partly crystallised if its cations' strongest Bragg peak is over half a perfect crystal's. Glassy ones have 0.15 to 0.4 of it, and some lie between.", "The hybrid's gaps of these glasses can miss those of real films by about 2 eV either way. Silica's is 9.9 eV against a measured 8.9 (Afanas'ev and Stesmans, 2000)."], "this_stack": {"electron_barrier_ev": 1.643, "hole_barrier_ev": 2.08, "r2scan_gap_at_one_k_point_ev": 1.977}, "mean_of_all_stacks": {"electron_barrier_ev": 1.653, "hole_barrier_ev": 2.069, "percent_with_a_gap": 100.0}, "partly_crystallised": false, "strongest_bragg_peak_of_the_cations": 0.217, "mean_atom_of_the_channel_faces": {"bonds_to_insulator_anions": 2.188, "bonds_to_insulator_cations": 0.0, "bonds_along_the_face": 0.0, "share_with_under_four_bonds": 0.0}, "largest_force_left_ev_angstrom": 0.11, "quench_ps": 13.8, "structure_from_learned_potential": {"lattice_angstrom": [[11.355, 0.0, 0.0], [0.0, 11.355, 0.0], [0.0, 0.0, 32.825]], "sites_fractional": [["Ga", 0.0324, 0.0265, 0.4313], ["In", 0.2772, 0.2416, 0.444], ["Ga", 0.0233, 0.4721, 0.4353], ["In", 0.2689, 0.7858, 0.44], ["Ga", 0.5166, 0.9906, 0.4287], ["In", 0.7692, 0.2822, 0.4299], ["Ga", 0.4822, 0.5004, 0.4237], ["In", 0.7194, 0.6854, 0.4282], ["P", 0.1358, 0.3563, 0.3917], ["P", 0.4004, 0.1281, 0.3917], ["P", 0.1177, 0.8758, 0.3912], ["P", 0.3718, 0.6406, 0.3899], ["P", 0.6139, 0.3786, 0.3859], ["P", 0.888, 0.1306, 0.391], ["P", 0.6252, 0.8573, 0.3878], ["P", 0.9025, 0.6138, 0.3929], ["Ga", 0.0056, 0.2519, 0.3465], ["In", 0.2554, 0.0054, 0.3481], ["Ga", 0.0006, 0.7504, 0.3475], ["In", 0.2469, 0.4993, 0.347], ["Ga", 0.5021, 0.2499, 0.3451], ["In", 0.7527, 0.0005, 0.3467], ["Ga", 0.4979, 0.75, 0.3447], ["In", 0.757, 0.5043, 0.3451], ["P", 0.1144, 0.125, 0.3027], ["P", 0.3856, 0.375, 0.3027], ["P", 0.1144, 0.625, 0.3027], ["P", 0.3856, 0.875, 0.3027], ["P", 0.6144, 0.125, 0.3027], ["P", 0.8856, 0.375, 0.3027], ["P", 0.6144, 0.625, 0.3027], ["P", 0.8856, 0.875, 0.3027], ["Ga", 0.0, 0.0, 0.2594], ["In", 0.25, 0.25, 0.2594], ["Ga", 0.0, 0.5, 0.2594], ["In", 0.25, 0.75, 0.2594], ["Ga", 0.5, 0.0, 0.2594], ["In", 0.75, 0.25, 0.2594], ["Ga", 0.5, 0.5, 0.2594], ["In", 0.75, 0.75, 0.2594], ["P", 0.1144, 0.375, 0.2162], ["P", 0.3856, 0.125, 0.2162], ["P", 0.1144, 0.875, 0.2162], ["P", 0.3856, 0.625, 0.2162], ["P", 0.6144, 0.375, 0.2162], ["P", 0.8856, 0.125, 0.2162], ["P", 0.6144, 0.875, 0.2162], ["P", 0.8856, 0.625, 0.2162], ["Ga", 0.0, 0.25, 0.173], ["In", 0.25, 0.0, 0.173], ["Ga", 0.0, 0.75, 0.173], ["In", 0.25, 0.5, 0.173], ["Ga", 0.5, 0.25, 0.173], ["In", 0.75, 0.0, 0.173], ["Ga", 0.5, 0.75, 0.173], ["In", 0.75, 0.5, 0.173], ["P", 0.1144, 0.125, 0.1297], ["P", 0.3856, 0.375, 0.1297], ["P", 0.1144, 0.625, 0.1297], ["P", 0.3856, 0.875, 0.1297], ["P", 0.6144, 0.125, 0.1297], ["P", 0.8856, 0.375, 0.1297], ["P", 0.6144, 0.625, 0.1297], ["P", 0.8856, 0.875, 0.1297], ["Ga", 0.9936, 0.0048, 0.0864], ["In", 0.2463, 0.2561, 0.0859], ["Ga", 0.0033, 0.4925, 0.0865], ["In", 0.2431, 0.7563, 0.0864], ["Ga", 0.4975, 0.0035, 0.0876], ["In", 0.7414, 0.2664, 0.0846], ["Ga", 0.5007, 0.5003, 0.0866], ["In", 0.7456, 0.7561, 0.0863], ["P", 0.122, 0.384, 0.0381], ["P", 0.3839, 0.1278, 0.044], ["P", 0.1095, 0.8812, 0.0399], ["P", 0.3776, 0.6257, 0.0452], ["P", 0.6234, 0.4083, 0.0396], ["P", 0.8887, 0.1393, 0.0455], ["P", 0.6122, 0.8898, 0.0417], ["P", 0.8858, 0.6211, 0.046], ["Ga", 0.0142, 0.2443, 0.9976], ["In", 0.2298, 0.0305, 0.0004], ["Ga", 0.007, 0.7336, 0.0036], ["In", 0.2486, 0.522, 0.9927], ["Ga", 0.5034, 0.2683, 0.0093], ["In", 0.7302, 0.0479, 0.0029], ["Ga", 0.4709, 0.7705, 0.0069], ["In", 0.7507, 0.6333, 0.9852], ["Y", 0.2685, 0.4474, 0.5187], ["Y", 0.3831, 0.4286, 0.6747], ["Y", 0.8629, 0.4069, 0.6804], ["O", 0.5298, 0.7328, 0.7109], ["Y", 0.1558, 0.9578, 0.6179], ["O", 0.6879, 0.7612, 0.5756], ["O", 0.1921, 0.5875, 0.5654], ["O", 0.9359, 0.7457, 0.558], ["O", 0.8227, 0.5878, 0.7152], ["O", 0.4994, 0.3833, 0.891], ["O", 0.8923, 0.0479, 0.8736], ["O", 0.9633, 0.5511, 0.6424], ["Y", 0.8929, 0.1704, 0.6013], ["Y", 0.2964, 0.3443, 0.9015], ["Y", 0.8211, 0.6062, 0.5887], ["Y", 0.8711, 0.9094, 0.7738], ["Y", 0.3345, 0.7443, 0.6867], ["O", 0.7034, 0.519, 0.5395], ["O", 0.4797, 0.053, 0.5531], ["O", 0.1197, 0.1444, 0.9717], ["Y", 0.5045, 0.5848, 0.7568], ["O", 0.6069, 0.1674, 0.9808], ["Y", 0.8704, 0.8819, 0.596], ["O", 0.3455, 0.9279, 0.7194], ["Y", 0.9018, 0.9012, 0.9161], ["O", 0.0157, 0.3815, 0.7284], ["O", 0.4575, 0.7468, 0.791], ["O", 0.0504, 0.5831, 0.7882], ["Y", 0.09, 0.4427, 0.6056], ["O", 0.5322, 0.9811, 0.6491], ["O", 0.0028, 0.8761, 0.6464], ["O", 0.2467, 0.3562, 0.8364], ["Y", 0.9677, 0.5114, 0.9348], ["O", 0.8987, 0.3908, 0.4578], ["Y", 0.148, 0.5349, 0.729], ["Y", 0.6007, 0.6878, 0.5242], ["O", 0.3368, 0.5587, 0.7266], ["O", 0.1543, 0.104, 0.4556], ["O", 0.7318, 0.9941, 0.5422], ["O", 0.7114, 0.5375, 0.8153], ["O", 0.9283, 0.3246, 0.9584], ["O", 0.7932, 0.739, 0.6437], ["O", 0.2845, 0.8118, 0.6256], ["Y", 0.7811, 0.944, 0.4835], ["O", 0.3625, 0.1676, 0.8902], ["O", 0.1067, 0.6377, 0.9703], ["O", 0.5382, 0.2696, 0.7916], ["O", 0.9467, 0.593, 0.8747], ["O", 0.8549, 0.7764, 0.8208], ["Y", 0.0882, 0.1136, 0.522], ["O", 0.5543, 0.6476, 0.8866], ["O", 0.1434, 0.7029, 0.7018], ["O", 0.514, 0.2967, 0.5546], ["O", 0.9615, 0.9986, 0.4812], ["Y", 0.5892, 0.9263, 0.5889], ["Y", 0.7046, 0.0314, 0.8497], ["O", 0.1922, 0.4316, 0.6683], ["O", 0.3735, 0.8284, 0.8807], ["O", 0.3203, 0.265, 0.7213], ["O", 0.9888, 0.292, 0.6426], ["O", 0.5559, 0.0981, 0.7223], ["O", 0.3348, 0.5573, 0.937], ["O", 0.4286, 0.3352, 0.9645], ["O", 0.7642, 0.0248, 0.6209], ["O", 0.7194, 0.4845, 0.6344], ["Y", 0.8666, 0.5092, 0.7769], ["O", 0.0639, 0.877, 0.7844], ["O", 0.8865, 0.7567, 0.9657], ["O", 0.5633, 0.4545, 0.7081], ["O", 0.0657, 0.1267, 0.7388], ["Y", 0.6953, 0.0317, 0.6809], ["Y", 0.3504, 0.9289, 0.5223], ["Y", 0.4034, 0.0955, 0.6804], ["Y", 0.3559, 0.6659, 0.5869], ["O", 0.4604, 0.8043, 0.5536], ["O", 0.5517, 0.9772, 0.8136], ["Y", 0.6201, 0.28, 0.7307], ["Y", 0.6255, 0.326, 0.6159], ["Y", 0.558, 0.4245, 0.5076], ["O", 0.431, 0.5981, 0.6431], ["O", 0.2629, 0.2512, 0.5079], ["O", 0.2086, 0.6434, 0.8591], ["O", 0.1141, 0.4174, 0.9088], ["Y", 0.069, 0.6645, 0.5242], ["O", 0.943, 0.3619, 0.8202], ["O", 0.4011, 0.4068, 0.4616], ["O", 0.2969, 0.0826, 0.8], ["O", 0.7304, 0.9, 0.729], ["O", 0.581, 0.6937, 0.9716], ["O", 0.7914, 0.3426, 0.7481], ["O", 0.4517, 0.2618, 0.6403], ["Y", 0.8552, 0.376, 0.5242], ["O", 0.1167, 0.526, 0.4777], ["O", 0.2356, 0.0413, 0.5596], ["Y", 0.605, 0.387, 0.8363], ["Y", 0.2303, 0.7406, 0.9193], ["O", 0.454, 0.4924, 0.8114], ["Y", 0.5282, 0.5152, 0.9373], ["O", 0.753, 0.5385, 0.931], ["Y", 0.9302, 0.2285, 0.7745], ["O", 0.0008, 0.024, 0.5789], ["O", 0.6945, 0.295, 0.4873], ["Y", 0.3972, 0.007, 0.8524], ["O", 0.9862, 0.2537, 0.5478], ["Y", 0.3479, 0.2676, 0.7889], ["Y", 0.1319, 0.2511, 0.6898], ["O", 0.3772, 0.8379, 0.967], ["Y", 0.6583, 0.634, 0.6739], ["O", 0.8158, 0.0795, 0.7923], ["Y", 0.3513, 0.2056, 0.5764], ["O", 0.4054, 0.9063, 0.4584], ["O", 0.6953, 0.22, 0.8784], ["O", 0.0761, 0.8307, 0.8967], ["O", 0.6276, 0.0525, 0.4644], ["O", 0.7481, 0.258, 0.5705], ["Y", 0.5321, 0.8979, 0.7531], ["O", 0.437, 0.5559, 0.535], ["O", 0.2234, 0.1082, 0.6522], ["Y", 0.0482, 0.7445, 0.834], ["O", 0.9605, 0.5051, 0.5561], ["Y", 0.0918, 0.466, 0.8436], ["Y", 0.8654, 0.1981, 0.9101], ["Y", 0.1902, 0.9908, 0.7564], ["Y", 0.4002, 0.6545, 0.8436], ["Y", 0.6276, 0.1506, 0.5263], ["O", 0.8305, 0.0512, 0.9512], ["O", 0.2491, 0.3622, 0.5797], ["O", 0.7344, 0.7652, 0.4837], ["Y", 0.7577, 0.6589, 0.8666], ["O", 0.2147, 0.7901, 0.5006], ["O", 0.5518, 0.0137, 0.8972], ["O", 0.7275, 0.2418, 0.6691], ["Y", 0.5414, 0.828, 0.9171], ["Y", 0.959, 0.713, 0.677], ["O", 0.7288, 0.8406, 0.8929], ["O", 0.593, 0.5763, 0.4581], ["Y", 0.5354, 0.1959, 0.9188]]}, "structure_after_r2scan": {"lattice_angstrom": [[11.355, 0.0, 0.0], [0.0, 11.355, 0.0], [0.0, 0.0, 32.825]], "sites_fractional": [["Ga", 0.023, 0.0208, 0.4303], ["In", 0.2712, 0.2314, 0.4442], ["Ga", 0.0161, 0.4622, 0.4362], ["In", 0.2607, 0.7776, 0.4405], ["Ga", 0.5098, 0.9805, 0.4299], ["In", 0.7613, 0.2768, 0.4303], ["Ga", 0.4755, 0.4921, 0.4252], ["In", 0.7119, 0.6749, 0.4296], ["P", 0.132, 0.3509, 0.3919], ["P", 0.399, 0.1224, 0.3921], ["P", 0.1137, 0.8709, 0.3911], ["P", 0.3693, 0.6356, 0.3907], ["P", 0.6093, 0.3754, 0.3861], ["P", 0.8828, 0.1289, 0.3904], ["P", 0.6216, 0.8502, 0.3888], ["P", 0.8995, 0.6112, 0.3943], ["Ga", 0.0024, 0.2494, 0.3464], ["In", 0.2525, 0.0019, 0.3485], ["Ga", 0.9978, 0.7472, 0.3474], ["In", 0.2437, 0.4957, 0.3475], ["Ga", 0.4993, 0.2465, 0.345], ["In", 0.7485, 0.9958, 0.3472], ["Ga", 0.4949, 0.7463, 0.3449], ["In", 0.7548, 0.5016, 0.3458], ["P", 0.1144, 0.125, 0.3027], ["P", 0.3856, 0.375, 0.3027], ["P", 0.1144, 0.625, 0.3027], ["P", 0.3856, 0.875, 0.3027], ["P", 0.6144, 0.125, 0.3027], ["P", 0.8856, 0.375, 0.3027], ["P", 0.6144, 0.625, 0.3027], ["P", 0.8856, 0.875, 0.3027], ["Ga", 0.0, 0.0, 0.2594], ["In", 0.25, 0.25, 0.2594], ["Ga", 0.0, 0.5, 0.2594], ["In", 0.25, 0.75, 0.2594], ["Ga", 0.5, 0.0, 0.2594], ["In", 0.75, 0.25, 0.2594], ["Ga", 0.5, 0.5, 0.2594], ["In", 0.75, 0.75, 0.2594], ["P", 0.1144, 0.375, 0.2162], ["P", 0.3856, 0.125, 0.2162], ["P", 0.1144, 0.875, 0.2162], ["P", 0.3856, 0.625, 0.2162], ["P", 0.6144, 0.375, 0.2162], ["P", 0.8856, 0.125, 0.2162], ["P", 0.6144, 0.875, 0.2162], ["P", 0.8856, 0.625, 0.2162], ["Ga", 0.0, 0.25, 0.173], ["In", 0.25, 0.0, 0.173], ["Ga", 0.0, 0.75, 0.173], ["In", 0.25, 0.5, 0.173], ["Ga", 0.5, 0.25, 0.173], ["In", 0.75, 0.0, 0.173], ["Ga", 0.5, 0.75, 0.173], ["In", 0.75, 0.5, 0.173], ["P", 0.1144, 0.125, 0.1297], ["P", 0.3856, 0.375, 0.1297], ["P", 0.1144, 0.625, 0.1297], ["P", 0.3856, 0.875, 0.1297], ["P", 0.6144, 0.125, 0.1297], ["P", 0.8856, 0.375, 0.1297], ["P", 0.6144, 0.625, 0.1297], ["P", 0.8856, 0.875, 0.1297], ["Ga", 0.9956, 0.0022, 0.0853], ["In", 0.2433, 0.2557, 0.0851], ["Ga", 0.0053, 0.4885, 0.0854], ["In", 0.2445, 0.7532, 0.0862], ["Ga", 0.498, 0.0049, 0.0875], ["In", 0.744, 0.2641, 0.083], ["Ga", 0.5006, 0.5016, 0.0861], ["In", 0.7455, 0.7573, 0.0863], ["P", 0.1181, 0.3773, 0.0351], ["P", 0.3801, 0.1251, 0.0447], ["P", 0.1136, 0.8789, 0.0405], ["P", 0.3757, 0.6222, 0.044], ["P", 0.6219, 0.4075, 0.0388], ["P", 0.8916, 0.135, 0.0422], ["P", 0.6145, 0.894, 0.0411], ["P", 0.8861, 0.62, 0.047], ["Ga", 0.0246, 0.2228, 0.9918], ["In", 0.2526, 0.0041, 0.9971], ["Ga", 0.0105, 0.7311, 0.0046], ["In", 0.2622, 0.5008, 0.9896], ["Ga", 0.4898, 0.2722, 0.0109], ["In", 0.7294, 0.0546, 0.9984], ["Ga", 0.4686, 0.775, 0.0089], ["In", 0.7549, 0.6439, 0.9864], ["Y", 0.2609, 0.4285, 0.5199], ["Y", 0.3702, 0.4029, 0.6763], ["Y", 0.8552, 0.3822, 0.683], ["O", 0.5123, 0.7061, 0.7125], ["Y", 0.147, 0.9383, 0.6177], ["O", 0.6868, 0.7457, 0.5769], ["O", 0.1839, 0.5658, 0.5665], ["O", 0.9365, 0.7218, 0.5643], ["O", 0.8214, 0.5714, 0.7187], ["O", 0.5136, 0.3635, 0.8991], ["O", 0.8997, 0.0313, 0.8677], ["O", 0.9556, 0.526, 0.6457], ["Y", 0.8836, 0.1488, 0.601], ["Y", 0.3108, 0.3241, 0.904], ["Y", 0.8125, 0.5851, 0.5919], ["Y", 0.8567, 0.8691, 0.7723], ["Y", 0.3203, 0.7198, 0.6866], ["O", 0.6955, 0.5019, 0.5417], ["O", 0.4736, 0.0352, 0.555], ["O", 0.1331, 0.1201, 0.9696], ["Y", 0.4781, 0.5619, 0.7586], ["O", 0.5931, 0.1733, 0.9816], ["Y", 0.8624, 0.8618, 0.5981], ["O", 0.3325, 0.9055, 0.7192], ["Y", 0.9011, 0.901, 0.917], ["O", 0.002, 0.3503, 0.7309], ["O", 0.4339, 0.7281, 0.7918], ["O", 0.0463, 0.5424, 0.7917], ["Y", 0.0812, 0.4195, 0.6074], ["O", 0.5251, 0.9604, 0.6508], ["O", 0.9964, 0.8584, 0.6487], ["O", 0.2515, 0.3308, 0.8391], ["Y", 0.9771, 0.4913, 0.939], ["O", 0.8893, 0.3846, 0.4587], ["Y", 0.1325, 0.5051, 0.7299], ["Y", 0.5964, 0.6705, 0.5261], ["O", 0.3183, 0.5259, 0.7286], ["O", 0.142, 0.1003, 0.4551], ["O", 0.7269, 0.9808, 0.5442], ["O", 0.7208, 0.5004, 0.825], ["O", 0.9398, 0.2994, 0.9509], ["O", 0.7872, 0.7184, 0.6462], ["O", 0.2732, 0.7915, 0.6258], ["Y", 0.7737, 0.9308, 0.4847], ["O", 0.3812, 0.1512, 0.8916], ["O", 0.1041, 0.6314, 0.9703], ["O", 0.5192, 0.2515, 0.7924], ["O", 0.9529, 0.5622, 0.8773], ["O", 0.8495, 0.7188, 0.8139], ["Y", 0.0811, 0.0946, 0.5217], ["O", 0.5628, 0.636, 0.8885], ["O", 0.1341, 0.6764, 0.7037], ["O", 0.5054, 0.2808, 0.556], ["O", 0.9535, 0.9852, 0.4801], ["Y", 0.5834, 0.9086, 0.5905], ["Y", 0.7076, 0.0086, 0.8482], ["O", 0.179, 0.402, 0.6705], ["O", 0.3754, 0.8149, 0.8848], ["O", 0.3075, 0.2355, 0.7219], ["O", 0.9764, 0.2679, 0.6439], ["O", 0.5453, 0.0772, 0.724], ["O", 0.3466, 0.5706, 0.935], ["O", 0.3973, 0.3591, 0.9727], ["O", 0.7567, 0.0062, 0.6236], ["O", 0.7089, 0.4688, 0.6389], ["Y", 0.8563, 0.5014, 0.7802], ["O", 0.0487, 0.8443, 0.7826], ["O", 0.8845, 0.7749, 0.9703], ["O", 0.5506, 0.4329, 0.7118], ["O", 0.0634, 0.1044, 0.7431], ["Y", 0.6854, 0.0107, 0.6836], ["Y", 0.3457, 0.9105, 0.5238], ["Y", 0.3929, 0.0738, 0.6818], ["Y", 0.3464, 0.6461, 0.5874], ["O", 0.4565, 0.7858, 0.5551], ["O", 0.5522, 0.9501, 0.8138], ["Y", 0.6134, 0.26, 0.7344], ["Y", 0.6167, 0.3097, 0.6186], ["Y", 0.5501, 0.4084, 0.5089], ["O", 0.4032, 0.573, 0.6445], ["O", 0.2599, 0.2341, 0.5086], ["O", 0.2058, 0.6284, 0.8596], ["O", 0.1373, 0.4118, 0.9143], ["Y", 0.0628, 0.6465, 0.5261], ["O", 0.9573, 0.2974, 0.8366], ["O", 0.3941, 0.3955, 0.4622], ["O", 0.2915, 0.0483, 0.8018], ["O", 0.7132, 0.8655, 0.728], ["O", 0.58, 0.6968, 0.9728], ["O", 0.7813, 0.3242, 0.757], ["O", 0.4433, 0.2402, 0.6414], ["Y", 0.8477, 0.3596, 0.5251], ["O", 0.1087, 0.5076, 0.48], ["O", 0.2282, 0.0221, 0.5597], ["Y", 0.5958, 0.3643, 0.8383], ["Y", 0.2206, 0.7269, 0.9196], ["O", 0.4565, 0.4836, 0.8174], ["Y", 0.5315, 0.5119, 0.9413], ["O", 0.7617, 0.5384, 0.9352], ["Y", 0.9248, 0.2016, 0.7794], ["O", 0.9925, 0.0023, 0.5789], ["O", 0.6878, 0.2796, 0.4885], ["Y", 0.4008, 0.9873, 0.8541], ["O", 0.9746, 0.2311, 0.5471], ["Y", 0.3331, 0.2327, 0.7896], ["Y", 0.1205, 0.2224, 0.6914], ["O", 0.3671, 0.8545, 0.9724], ["Y", 0.6595, 0.6186, 0.6807], ["O", 0.8099, 0.0462, 0.7876], ["Y", 0.3435, 0.1866, 0.5775], ["O", 0.3949, 0.8994, 0.4591], ["O", 0.6986, 0.2023, 0.8698], ["O", 0.0636, 0.8109, 0.8941], ["O", 0.6186, 0.0379, 0.467], ["O", 0.7391, 0.244, 0.5729], ["Y", 0.5155, 0.8741, 0.7538], ["O", 0.4291, 0.5383, 0.5364], ["O", 0.2144, 0.0872, 0.652], ["Y", 0.043, 0.7149, 0.8344], ["O", 0.9515, 0.4835, 0.5589], ["Y", 0.0952, 0.4371, 0.8483], ["Y", 0.8824, 0.2, 0.894], ["Y", 0.1795, 0.9603, 0.7585], ["Y", 0.3984, 0.6415, 0.8484], ["Y", 0.6199, 0.1358, 0.5282], ["O", 0.7995, 0.0577, 0.9408], ["O", 0.2389, 0.3409, 0.581], ["O", 0.7294, 0.7515, 0.4858], ["Y", 0.763, 0.6329, 0.8712], ["O", 0.2086, 0.7727, 0.5018], ["O", 0.5609, 0.9939, 0.8956], ["O", 0.7174, 0.2267, 0.6728], ["Y", 0.551, 0.8137, 0.9171], ["Y", 0.9559, 0.6926, 0.6775], ["O", 0.7395, 0.8254, 0.8898], ["O", 0.5862, 0.5656, 0.4601], ["Y", 0.5609, 0.1724, 0.9173]]}, "definitions": "The barrier for holes is the channel's valence edge less the insulator's, and that for electrons is the insulator's conduction edge less the channel's. By our own rule, the glass's valence edge passes over one filled level for every 20 anions, which in oxides usually puts it 0.2 to 0.7 eV under the highest, and with nitrogen can put it further. Its conduction edge passes over up to as many empty levels that are spread over fewer than ten atoms.", "run_times": ["r²SCAN and HSE06 on the channel's crystal in our DFT code (8 atoms): 85 s on 16 vCPUs (Intel Xeon).", "melt, quench and vibrations of the glass with PET-MAD, 6 runs (100 atoms): 794 to 1,457 s each on 4 vCPUs (AMD EPYC, Intel Xeon).", "r²SCAN relaxation of the glass in our DFT code, 6 runs (100 atoms): 71 to 793 s each on 16 vCPUs (AMD EPYC, Intel Xeon).", "levels of the glass in our DFT code, once with HSE06 and twice with dielectric-dependent PBE0, 6 runs (100 atoms): 268 to 374 s each on 16 vCPUs (AMD EPYC, Intel Xeon).", "melt and quench of the insulator on the channel with PET-MAD, 10 runs (225 atoms): 661 to 2,100 s each on 16 vCPUs (AMD EPYC, Intel Xeon).", "r²SCAN relaxation of the stack in our DFT code, 10 runs (225 atoms): 204 to 579 s each on 16 vCPUs (AMD EPYC, Intel Xeon)."]}